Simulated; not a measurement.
{"material": "Nb₃Os on SiGe(110)", "family": "metallic compounds on silicon and germanium", "design": {"semiconductor": "SiGe", "face": "(110)", "contact": "Nb3Os"}, "name": "Nb₃Os on SiGe(110)", "semiconductor": "SiGe", "semiconductor_face": "(110)", "contact": "Nb3Os", "contact_structure": "relaxed from COD 1523064", "contact_space_group": "Pm-3n", "spin": "none, so any magnetic order is left out", "terminating_element": null, "segregated_element": null, "method": "Periodic cells of alternating semiconductor and contact, each with two interfaces and its own orientation of the contact, which takes the strain. The learned potential PET-MAD chose each cell's endings and arrangement. Our DFT code then relaxed all but the semiconductor's middle in r²SCAN (PAW, 480 eV). A barrier joins r²SCAN's Fermi level to the bulk's HSE06 band edges through the electrostatic potential in that middle, with spin–orbit coupling in the valence edge. It and the interface energy are means of the cell's two interfaces. The interface energy is against the bulk semiconductor and the strained contact, whose strain energy is the learned potential's, at the chemical potentials given, which are in the middle of any range that is left free, and against the pure element for any added atoms. That with no reservoir has each cell at the potentials that favour it least, of those that the two crystals allow. A relaxation has settled once its forces are under 0.12 eV/Å and the next step promises under 0.03 eV, or once they are under 0.35 eV/Å and two steps have gained under 0.03 eV.", "check_against_measurements": {"summary": "This method failed its comparison with measurements on such contacts. Against published barriers of 12 compound contacts on Si and Ge, half of them sputtered nitrides and most with one reading, it was 0.30 eV off (root mean square). The difference between two contacts was 0.36 eV off, which is worse than the 0.26 eV of predicting none, and had the right sign in only 7 of 18 pairs that differ by 0.2 eV or more. Three of the nitrides, including the worst miss, had an amorphous layer at the interface, which the calculation lacks, but it fails without them too. SiGe and interface energies are unchecked. So these values are this method's, and aren't known to be a real contact's.", "properties": {}}, "notes": ["every interface is clean and at 0 K; the search lets the outer 3 to 4 Å of each crystal mix, which for a reactive metal can take up most or all of the contact, as that may be only 11 Å thick", "the search is short and can miss the lowest arrangement, and the barriers have no image lowering or band bending", "the k-mesh is shifted to leave out the zone's centre, so states at a band's very edge aren't sampled; a negative barrier means that the Fermi level lies in the band, and its size is rough", "VASP supplied the band edges' small steps from the k-mesh to the true extrema, and the spin–orbit shift", "SiGe is an ordered crystal, which stands for the alloy with equal parts"], "caution": "Some of these results are doubtful; see the notes after them.", "electron_barrier_eV": 0.6, "hole_barrier_eV": 0.44, "hse06_band_gap_eV": 1.03, "interface_energy_J_per_m2": 0.58, "interface_energy_with_no_reservoir_J_per_m2": 0.94, "values_are": "means over the cells", "cells_without_a_result": 0, "barrier_standard_error_eV": 0.15, "barrier_standard_error_is": "from the difference between a cell's two interfaces", "chemical_potentials_against_the_elements_eV": {"Si": 0.01, "Ge": 0.01, "Nb": -0.2, "Os": -0.63}, "cells": [{"contact_face": "(110)", "contact_strains_percent": [-6.7, -6.7], "area_angstrom2": 65.2, "formula": "Ge40Nb50Os12Si40", "electron_barrier_eV": 0.6, "hole_barrier_eV": 0.44, "interface_energy_J_per_m2": 0.58, "rough_electron_barriers_at_the_semiconductors_upper_and_lower_faces_from_the_field_in_its_middle_eV": [0.45, 0.75], "k_mesh": [4, 4, 1], "largest_force_eV_per_angstrom": 0.068, "relaxation_settled": true, "thickest_mixed_layer_angstrom": 3.9, "contact_atoms": 62, "contact_atoms_over_3.6_angstrom_from_the_semiconductors": 32, "structure_from_the_learned_potential": {"lattice_angstrom": [[3.921, 5.545, 0.0], [-7.841, 5.545, 0.0], [-3.577, -0.635, 40.441]], "species": ["Os", "Os", "Os", "Os", "Nb", "Nb", "Nb", "Nb", "Si", "Nb", "Nb", "Nb", "Nb", "Nb", "Nb", "Nb", "Si", "Si", "Ge", "Si", "Ge", "Nb", "Si", "Si", "Ge", "Ge", "Si", "Ge", "Si", "Ge", "Ge", "Si", "Ge", "Si", "Si", "Ge", "Si", "Ge", "Si", "Si", "Si", "Ge", "Ge", "Ge", "Si", "Si", "Si", "Ge", "Ge", "Ge", "Si", "Si", "Si", "Ge", "Ge", "Ge", "Si", "Si", "Si", "Ge", "Ge", "Ge", "Si", "Si", "Si", "Ge", "Ge", "Ge", "Si", "Si", "Si", "Ge", "Ge", "Ge", "Si", "Si", "Si", "Ge", "Ge", "Ge", "Ge", "Ge", "Si", "Ge", "Si", "Si", "Si", "Si", "Ge", "Ge", "Si", "Ge", "Nb", "Nb", "Ge", "Ge", "Si", "Ge", "Nb", "Nb", "Nb", "Nb", "Nb", "Nb", "Nb", "Nb", "Nb", "Nb", "Nb", "Nb", "Os", "Os", "Os", "Os", "Nb", "Nb", "Nb", "Nb", "Nb", "Nb", "Nb", "Nb", "Nb", "Nb", "Nb", "Nb", "Os", "Os", "Os", "Os", "Nb", "Nb", "Nb", "Nb", "Nb", "Nb", "Nb", "Nb", "Nb", "Nb", "Nb", "Nb"], "cartesian_positions_angstrom": [[-2.266, 5.247, -17.1], [1.697, 6.67, -17.105], [1.686, 2.476, -17.056], [-2.24, 9.439, -17.026], [0.227, 0.452, -16.079], [-3.705, 3.208, -16.062], [-4.71, 5.922, -16.018], [-0.792, 3.168, -16.051], [-0.276, 5.934, -15.916], [-4.175, 8.743, -15.232], [1.613, 4.546, -15.191], [-2.148, 7.316, -15.1], [-1.953, 1.616, -14.111], [-2.598, 4.665, -14.089], [-6.555, 7.412, -14.027], [-5.755, 4.525, -13.879], [3.628, 5.342, -13.522], [-0.3, 8.199, -13.404], [-4.124, 6.676, -13.387], [-0.343, 5.856, -13.471], [-0.402, 3.492, -13.044], [1.57, 4.854, -12.017], [-2.354, 2.771, -11.774], [-5.34, 8.034, -11.73], [-4.085, 4.511, -11.695], [-3.304, 9.437, -11.614], [-0.046, 5.514, -10.037], [-1.948, 7.097, -10.038], [-3.889, 11.048, -9.873], [1.939, 6.939, -9.809], [-5.847, 6.9, -9.694], [-3.834, 5.639, -9.605], [-0.005, 4.227, -7.937], [-1.962, 8.267, -7.916], [-1.919, 2.766, -7.829], [-3.905, 9.706, -7.855], [1.94, 2.824, -7.826], [-3.91, 4.095, -7.796], [-3.914, 5.541, -5.878], [-7.829, 5.536, -5.888], [-0.014, 5.539, -5.91], [-1.961, 6.944, -5.899], [-5.88, 6.942, -5.884], [1.968, 6.912, -5.878], [-1.96, 8.317, -3.921], [-5.881, 8.317, -3.921], [-1.96, 2.772, -3.921], [-3.921, 4.158, -3.921], [-3.921, 9.703, -3.921], [0.0, 4.158, -3.921], [-3.921, 5.545, -1.96], [0.0, 0.0, -1.96], [0.0, 5.545, -1.96], [-1.96, 6.931, -1.96], [-5.881, 6.931, -1.96], [1.96, 6.931, -1.96], [-1.96, 8.317, 0.0], [-5.881, 8.317, 0.0], [-1.96, 2.772, 0.0], [-3.921, 4.158, 0.0], [-3.921, 9.703, 0.0], [0.0, 4.158, 0.0], [-3.921, 5.545, 1.96], [-7.841, 5.545, 1.96], [0.0, 5.545, 1.96], [-1.96, 6.931, 1.96], [-5.881, 6.931, 1.96], [1.96, 6.931, 1.96], [-1.96, 8.317, 3.921], [1.96, 2.772, 3.921], [-1.96, 2.772, 3.921], [-3.921, 4.158, 3.921], [-3.921, 9.703, 3.921], [0.0, 4.158, 3.921], [-3.948, 5.504, 5.936], [-7.817, 5.563, 5.869], [-0.004, 5.552, 5.868], [-1.988, 6.893, 5.869], [-5.861, 6.941, 5.887], [1.962, 6.931, 5.889], [-3.871, 9.683, 7.797], [-0.015, 4.15, 7.803], [-1.978, 2.773, 7.854], [-3.959, 4.124, 7.939], [-5.862, 8.391, 7.82], [-1.965, 8.226, 7.877], [0.155, 0.288, 9.51], [0.142, 5.538, 9.75], [-1.932, 1.589, 9.914], [-5.726, 7.191, 9.898], [-4.05, 5.425, 10.02], [-1.903, 6.817, 9.837], [-2.454, 9.262, 10.804], [2.55, 4.218, 10.816], [-3.919, 3.143, 11.96], [0.069, 4.566, 11.979], [-3.912, 7.588, 12.083], [0.129, 0.399, 12.123], [-2.376, 5.491, 12.25], [-1.522, 2.412, 12.487], [-5.226, 5.324, 12.647], [1.523, 2.55, 12.688], [-1.884, 8.108, 13.805], [-3.85, 9.49, 13.846], [1.991, 5.298, 13.816], [0.039, 6.68, 13.849], [-3.3, 4.01, 14.576], [-4.339, 6.696, 14.667], [-0.5, 3.862, 14.635], [0.572, 1.182, 14.733], [-1.897, 6.01, 15.658], [-5.788, 4.634, 15.642], [-1.913, 1.856, 15.65], [2.003, 3.237, 15.656], [-0.426, 8.099, 16.598], [3.479, 5.304, 16.635], [0.552, 5.31, 16.616], [-3.355, 8.112, 16.624], [-1.9, 3.927, 17.562], [-5.814, 6.709, 17.574], [0.057, 2.544, 17.581], [-3.852, 5.321, 17.552], [-1.391, 6.725, 18.564], [2.52, 3.947, 18.583], [1.521, 6.69, 18.579], [-2.397, 9.468, 18.567], [0.062, 4.625, 19.521], [-3.86, 7.402, 19.507], [-3.856, 3.241, 19.5], [0.062, 0.469, 19.529], [-2.398, 5.302, 20.428], [1.517, 2.533, 20.469], [-1.39, 2.555, 20.462], [-5.316, 5.336, 20.437], [0.066, 6.703, 21.458], [-3.86, 9.482, 21.467], [2.027, 5.322, 21.48], [-1.899, 8.091, 21.437], [-3.354, 3.907, 22.364], [0.576, 1.172, 22.467], [-0.441, 3.923, 22.442], [-4.365, 6.729, 22.389]]}, "structure_relaxed_in_r2scan": {"lattice_angstrom": [[3.921, 5.545, 0.0], [-7.841, 5.545, 0.0], [-3.567, -0.567, 40.529]], "species": ["Os", "Os", "Os", "Os", "Nb", "Nb", "Nb", "Nb", "Si", "Nb", "Nb", "Nb", "Nb", "Nb", "Nb", "Nb", "Si", "Si", "Ge", "Si", "Ge", "Nb", "Si", "Si", "Ge", "Ge", "Si", "Ge", "Si", "Ge", "Ge", "Si", "Ge", "Si", "Si", "Ge", "Si", "Ge", "Si", "Si", "Si", "Ge", "Ge", "Ge", "Si", "Si", "Si", "Ge", "Ge", "Ge", "Si", "Si", "Si", "Ge", "Ge", "Ge", "Si", "Si", "Si", "Ge", "Ge", "Ge", "Si", "Si", "Si", "Ge", "Ge", "Ge", "Si", "Si", "Si", "Ge", "Ge", "Ge", "Si", "Si", "Si", "Ge", "Ge", "Ge", "Ge", "Ge", "Si", "Ge", "Si", "Si", "Si", "Si", "Ge", "Ge", "Si", "Ge", "Nb", "Nb", "Ge", "Ge", "Si", "Ge", "Nb", "Nb", "Nb", "Nb", "Nb", "Nb", "Nb", "Nb", "Nb", "Nb", "Nb", "Nb", "Os", "Os", "Os", "Os", "Nb", "Nb", "Nb", "Nb", "Nb", "Nb", "Nb", "Nb", "Nb", "Nb", "Nb", "Nb", "Os", "Os", "Os", "Os", "Nb", "Nb", "Nb", "Nb", "Nb", "Nb", "Nb", "Nb", "Nb", "Nb", "Nb", "Nb"], "cartesian_positions_angstrom": [[-2.284, 5.194, -17.118], [1.687, 6.629, -17.115], [1.674, 2.402, -17.061], [-2.244, 9.376, -17.031], [0.213, 0.376, -16.086], [-3.688, 3.172, -16.111], [-4.707, 5.862, -16.002], [-0.791, 3.078, -16.061], [-0.296, 5.88, -15.898], [-4.18, 8.681, -15.237], [1.579, 4.486, -15.153], [-2.137, 7.283, -15.087], [-1.915, 1.57, -14.092], [-2.555, 4.624, -14.113], [-6.578, 7.343, -14.031], [-5.767, 4.461, -13.861], [3.612, 5.239, -13.505], [-0.244, 8.171, -13.429], [-4.125, 6.615, -13.375], [-0.331, 5.822, -13.429], [-0.38, 3.432, -12.979], [1.548, 4.871, -11.972], [-2.357, 2.742, -11.746], [-5.311, 8.05, -11.755], [-4.069, 4.451, -11.684], [-3.277, 9.356, -11.532], [-0.092, 5.574, -10.009], [-1.989, 7.132, -9.97], [-3.878, 11.052, -9.855], [1.92, 6.929, -9.767], [-5.878, 6.949, -9.71], [-3.889, 5.662, -9.62], [-0.012, 4.25, -7.928], [-1.974, 8.304, -7.864], [-1.924, 2.795, -7.807], [-3.914, 9.738, -7.831], [1.936, 2.849, -7.824], [-3.919, 4.121, -7.798], [-3.921, 5.551, -5.873], [-7.834, 5.552, -5.87], [-0.014, 5.555, -5.901], [-1.966, 6.945, -5.885], [-5.886, 6.953, -5.889], [1.967, 6.922, -5.87], [-1.96, 8.317, -3.921], [-5.881, 8.317, -3.921], [-1.96, 2.772, -3.921], [-3.921, 4.158, -3.921], [-3.921, 9.703, -3.921], [0.0, 4.158, -3.921], [-3.921, 5.545, -1.96], [0.0, 0.0, -1.96], [0.0, 5.545, -1.96], [-1.96, 6.931, -1.96], [-5.881, 6.931, -1.96], [1.96, 6.931, -1.96], [-1.96, 8.317, 0.0], [-5.881, 8.317, 0.0], [-1.96, 2.772, 0.0], [-3.921, 4.158, 0.0], [-3.921, 9.703, 0.0], [0.0, 4.158, 0.0], [-3.921, 5.545, 1.96], [-7.841, 5.545, 1.96], [0.0, 5.545, 1.96], [-1.96, 6.931, 1.96], [-5.881, 6.931, 1.96], [1.96, 6.931, 1.96], [-1.96, 8.317, 3.921], [1.96, 2.772, 3.921], [-1.96, 2.772, 3.921], [-3.921, 4.158, 3.921], [-3.921, 9.703, 3.921], [0.0, 4.158, 3.921], [-3.933, 5.496, 5.931], [-7.82, 5.586, 5.826], [0.005, 5.543, 5.868], [-1.974, 6.883, 5.849], [-5.846, 6.935, 5.877], [1.956, 6.945, 5.894], [-3.866, 9.679, 7.722], [-0.004, 4.156, 7.815], [-1.966, 2.767, 7.87], [-3.955, 4.119, 7.96], [-5.853, 8.377, 7.796], [-1.954, 8.224, 7.823], [0.144, 0.234, 9.461], [0.125, 5.599, 9.722], [-1.875, 1.565, 9.946], [-5.75, 7.142, 9.874], [-4.039, 5.422, 10.053], [-1.919, 6.843, 9.819], [-2.502, 9.267, 10.82], [2.547, 4.16, 10.809], [-3.913, 3.175, 11.854], [0.044, 4.521, 11.913], [-3.899, 7.583, 12.086], [0.1, 0.404, 12.125], [-2.363, 5.507, 12.296], [-1.545, 2.419, 12.53], [-5.234, 5.35, 12.639], [1.525, 2.54, 12.679], [-1.88, 8.153, 13.796], [-3.857, 9.504, 13.823], [1.971, 5.299, 13.809], [0.026, 6.701, 13.806], [-3.325, 4.014, 14.542], [-4.339, 6.734, 14.686], [-0.496, 3.886, 14.643], [0.553, 1.189, 14.737], [-1.904, 6.017, 15.616], [-5.789, 4.679, 15.65], [-1.923, 1.884, 15.637], [1.994, 3.248, 15.672], [-0.435, 8.114, 16.574], [3.464, 5.321, 16.647], [0.529, 5.324, 16.615], [-3.353, 8.13, 16.637], [-1.912, 3.942, 17.58], [-5.814, 6.728, 17.593], [0.043, 2.556, 17.628], [-3.854, 5.343, 17.585], [-1.402, 6.736, 18.575], [2.515, 3.965, 18.61], [1.51, 6.704, 18.586], [-2.393, 9.487, 18.582], [0.053, 4.635, 19.557], [-3.865, 7.418, 19.54], [-3.859, 3.251, 19.527], [0.059, 0.482, 19.574], [-2.4, 5.323, 20.488], [1.523, 2.559, 20.536], [-1.4, 2.559, 20.516], [-5.331, 5.346, 20.496], [0.064, 6.715, 21.5], [-3.865, 9.486, 21.514], [2.015, 5.323, 21.527], [-1.892, 8.114, 21.473], [-3.355, 3.916, 22.439], [0.564, 1.184, 22.536], [-0.463, 3.936, 22.526], [-4.367, 6.739, 22.44]]}}], "notes_on_the_results": {"notes": ["in its cell the two crystals have mixed, so the interface isn't abrupt: the barrier there is that of the mixed layer found, and not of the contact's own crystal and face, and the interface energy includes the heat of that reaction, as far as this thin cell and short search let it go", "the search could add or remove atoms at the chemical potentials given, as if from a reservoir, and the interface energy includes what that gained; had the two crystals been their only source, with pure elements left over, the same cells would give 0.94 J/m², or less if those elements reacted in turn"]}, "run_times": ["structure search with the learned potential PET-MAD (142 atoms): 692 s on 16 vCPUs (Intel Xeon).", "r²SCAN relaxation in our DFT code (142 atoms): 229 s on 16 vCPUs (AMD EPYC).", "r²SCAN single point in our DFT code (142 atoms): 787 s on 16 vCPUs (AMD EPYC)."]}